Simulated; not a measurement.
{"formula": "KAgPuCl5", "space_group": "C2/c", "property": "relaxed structure and formation energy", "method": {"name": "r²SCAN+rVV10", "program": "dft", "known_error": "On compounds of Pa to Cm in our tests, with or without rVV10, it missed over 50 measured formation enthalpies by 0.07 to 0.08 eV per atom and 147 volumes by 2.2% on average."}, "notes": ["A learned potential took the relaxation's first steps, and DFT finished it. No distortion of lower symmetry was looked for, except any that an order of spins or orbitals brings, so the crystal may be unstable against one.", "The values with spin–orbit coupling rest on a further run, with no atom moved and the spins started along c. All the others leave it out. With Pa to Cm we haven't tested the coupling's effect on the formation energy against measurement, and it can differ much between functionals and between programs.", "The hull is built from a list of measured and predicted phases of these elements, in the same method. Most of those were relaxed by a learned potential and then loosely by DFT, which in a few left the potential's cell as it was.", "In our tests the cohesive energies of 22 transition metals missed by 0.4 eV per atom on average, and a compound carries its elements' errors in proportion.", "In our tests the cohesive energies of Th to Cm missed by up to 1 eV per atom.", "The density takes Pu's mass number as 244.", "A label such as Cl1 counts that element's sites, in the structure's order.", "The formation energy is relative to bcc K, fcc Ag, distorted δ-Pu (not its usual form, antiferromagnetic in r²SCAN+rVV10, unlike the real metal) and Cl₂ molecules.", "Our list of phases has no other structure of this formula, so none was compared.", "A partly filled 5f shell has several states in r²SCAN, and a calculation can end in one that is up to 0.1 eV per atom above the lowest, with another gap and another ranking of the magnetic orders.", "The moments on plutonium are the spins alone, without the orbital moment, which opposes the spin and is usually as large or larger. The real moments on plutonium, and their order, may be quite different, or they may vanish. With five 5f electrons plutonium's real moment is about 1 μB at most, and with six it is zero, so a larger spin here doesn't mean a larger real moment.", "Plutonium has no stable isotope, so this crystal is radioactive.", "With spin–orbit coupling a gap in r²SCAN+rVV10 is usually too narrow, so it needn't be nearer the real one than the gap without.", "r²SCAN+rVV10 can choose the wrong magnetic order, or give one to a crystal that really has none."], "caution": "Some of these results are doubtful; see the notes after them.", "values": {"formation_energy_eV_per_atom": -1.943, "energy_above_hull_meV_per_atom": 83, "cohesive_energy_eV_per_atom": 3.74, "band_gap_eV": 0.98, "gap_is_direct": true, "least_direct_gap_eV": 0.98, "density_g_per_cm3": 3.98, "volume_Å3_per_atom": 29.62, "magnetic_order": "ferromagnetic", "kind_of_order_is_decided_in_this_method": false, "net_moment_μB_per_formula_unit": 5.0, "formation_energy_with_spin_orbit_eV_per_atom": -1.928, "band_gap_with_spin_orbit_eV": 0.83, "dimensions_of_bonding": 3, "is_polar": false, "nearest_neighbours_Å": {"Ag–Cl": 2.56, "Pu–Cl": 2.69, "K–Cl": 3.05}, "neighbours": {"K": "7 Cl (5 at 3.05 to 3.24 and 2 at 3.65 Å) [2 more Cl at 3.99 Å]", "Ag": "4 Cl (2 at 2.56 and 2 at 2.57 Å) [AgCl₄ tetrahedron, angles 99 to 119°]", "Pu": "6 Cl (2 at 2.69, 2 at 2.72 and 2 at 2.74 Å) [PuCl₆ octahedron, angles 82 to 98°]", "Cl1": "2 Pu at 2.74 Å (125° apart) and 1 K at 3.16 Å", "Cl2": "1 Ag at 2.57 Å, 1 Pu at 2.69 Å and 1 K at 3.05 Å", "Cl3": "1 Ag at 2.56 Å, 1 Pu at 2.72 Å and 2 K at 3.24 and 3.65 Å"}, "shortest_distances_of_other_pairs_Å": {"K–Ag": 3.67}, "lowest_mixture_of_other_formulas": [{"formula": "K2PuCl5", "space_group": "Pnma", "share_of_atoms": 0.5, "formation_energy_eV_per_atom": -2.459, "structure_is_from": "the Materials Project"}, {"formula": "AgCl", "space_group": "Fm-3m", "share_of_atoms": 0.25, "formation_energy_eV_per_atom": -0.673, "structure_is_from": "the Materials Project"}, {"formula": "PuCl3", "space_group": "P6_3/m", "share_of_atoms": 0.25, "formation_energy_eV_per_atom": -2.514, "structure_is_from": "the Materials Project"}], "energy_above_that_mixture_meV_per_atom": 83}, "structure": {"cell": {"a": 8.529, "b": 12.079, "c": 9.712, "beta": 108.7}, "sites": [["K", "4e", 0, 0.3672, 0.25], ["Ag", "4e", 0, 0.6709, 0.25], ["Pu", "4a", 0, 0, 0], ["Cl", "4e", 0, 0.1057, 0.25], ["Cl", "8f", 0.1347, 0.1934, 0.6184], ["Cl", "8f", 0.1843, 0.4367, 0.9701]], "relaxed_in": "r²SCAN+rVV10", "before_relaxation": {"source": "a calculated one from the Alexandria database", "space_group": "C2/c", "cell": {"a": 8.977, "b": 12.407, "c": 10.249, "beta": 112.99}, "sites": [["K", "4e", 0, 0.3472, 0.25], ["Ag", "4e", 0, 0.6892, 0.25], ["Pu", "4a", 0, 0, 0], ["Cl", "4e", 0, 0.0818, 0.25], ["Cl", "8f", 0.1191, 0.198, 0.603], ["Cl", "8f", 0.1876, 0.4463, 0.9393]]}}, "notes_on_the_results": {"notes": ["Through its 4 Cl, Ag shares corners with 4 Pu. Through its 6 Cl, Pu shares corners with 4 Ag and 2 Pu (Pu–Cl–Pu 125°). That count leaves out K.", "The magnetic order is undecided, since the lowest states are too close to rank with confidence.", "The band gap is direct, at Γ. Both edges of the gap belong to the majority spin. The valence bands are as high at the zone-boundary point k = (0, 1, 0), to within 0.01 eV. The conduction bands are as low at a point near k = (0.33, 0, −0.06), to within 0.01 eV. r²SCAN puts the filled 5f levels of plutonium too high and the empty ones too low, so the real gap may be much wider than r²SCAN's, as it was by 1.5 to 2 eV in our tests of three dioxides. Here k is in the reciprocal axes of the conventional cell."]}, "run_times": {"relaxation_and_ground_state": ["The learned potential PET-OMat, first guess at the structure, which DFT may not use (16 atoms): 9 s on 4 vCPUs (AMD EPYC).", "r²SCAN+rVV10 single point, 19 runs (spin-polarised): from 18 s (16 atoms, 48 k-points, light settings) to 6.1 min (32 atoms, 48 k-points) on 16 vCPUs, summing to 33 min.", "r²SCAN+rVV10 relaxation, 2 runs (16 atoms, 45 k-points, spin-polarised): 2.0 min (2 steps) and 7.4 min (11 steps) on 16 vCPUs (Intel Xeon).", "r²SCAN+rVV10 single point with band energies, 3 runs (16 atoms, spin-polarised): from 34 s (24 k-points, bands at 16 k-points) to 3.2 min (96 k-points, bands at 25 k-points) on 16 vCPUs, summing to 4.9 min.", "r²SCAN+rVV10+SOC single point with band energies, 2 runs (16 atoms, 24 k-points): 3.0 min (bands at 16 k-points) and 26 min (with a search for the band edges over many further k-points) on 16 vCPUs.", "Together these used 20 vCPU-hours."]}}